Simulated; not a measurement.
{"formula": "Bi2CrSe4Cl", "space_group": "C2/m", "property": "band gap", "method": {"name": "HSE06, without phonons or spin–orbit coupling, but for the values that name the coupling", "program": "dft", "known_error": "In our tests on 44 magnetic insulators of 3d metals, HSE06 missed the measured gap, mostly an edge of absorption, by 0.7 eV on average, and was usually too wide."}, "notes": ["Whether the gap is direct is judged in the zone of the magnetic cell, which is twice as large as the crystal's primitive cell and folds its bands.", "That is with the moments along c, and is only an estimate, since a magnet's band edges may be other states in the two methods.", "The remaining notes are on the crystal's structure and ground state.", "r²SCAN+rVV10 can choose the wrong magnetic order, or give one to a crystal that really has none."], "structure": {"cell": {"a": 12.432, "b": 3.911, "c": 8.998, "beta": 116.66}, "sites": [["Bi", "4i", 0.2027, 0, 0.7272], ["Cr", "2a", 0, 0, 0], ["Se", "4i", 0.1526, 0, 0.3072], ["Se", "4i", 0.3859, 0, 0.0538], ["Cl", "2d", 0, 0.5, 0.5]], "relaxed_in": "r²SCAN+rVV10", "starting_structure": "a calculated one, made by putting other elements into a structure from the Materials Project or the Crystallography Open Database and relaxing it with the learned potential PET-OMat"}, "values": {"band_gap_eV": 1.5, "gap_type": "direct", "least_direct_gap_eV": 1.5, "band_gap_with_spin_orbit_eV": 1.26}, "ground_state": {"method": "r²SCAN+rVV10", "program": "dft", "energy_above_hull_meV_per_atom": 12, "band_gap_eV": 1.12, "band_gap_with_spin_orbit_eV": 0.89, "magnetic_order": "antiferromagnetic"}, "notes_on_the_results": {"notes": ["The gap with spin–orbit coupling is HSE06's, less the 0.24 eV that the coupling takes from the gap in r²SCAN+rVV10 on this structure."]}, "run_times": {"this_property": ["HSE06 single point with band energies (16 atoms, 18 k-points, bands at 7 k-points, spin-polarised): 49 s on 16 vCPUs (Intel Xeon).", "PBEsol+U single point (16 atoms, 8 k-points, spin-polarised): 10 s on 4 vCPUs (Intel Xeon).", "HSE06 single point (16 atoms, 18 k-points, spin-polarised): 29 s on 16 vCPUs (Intel Xeon).", "Together these used 21 vCPU-minutes."]}}